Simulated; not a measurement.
{"material": "amorphous SiO₂/largely crystalline HfO₂ with an oxide layer of 75% Li and 25% Ta", "family": "dipole layers between amorphous silica and largely crystalline hafnia", "design": {"dopant": "Ta", "codopant": "Li", "share": 75}, "added_cations_1e14_per_cm2": {"Li": 5.44, "Ta": 1.81}, "method": "Learned potentials made this structure. NEP89 quenched the two films, and PET-MAD relaxed them, and then, with every mass set to 25 u, melted the middle of the stack at 5000 K, held it at 3200 K for 4.5 ps, cooled it to 1400 K in 9 ps and then to 100 K, and relaxed it. r²SCAN at 500 eV (PAW, Γ point, dipole correction) then relaxed it for up to 12 steps, towards 0.12 eV/Å. Atoms tagged 0 stayed where the potentials put them, and those tagged 2 moved as one body. The undoped stacks' and crystalline oxides' values were calculated beforehand in the DFT code, with the same PAW files. A threshold shift is the vacuum step of a blank, which is the same stack with a layer of HfO₂, less this stack's.", "check_against_measurements": "This method missed its check: for six elements, differences between mean shifts were 0.32 V off, where 0.25 was allowed and predicting no change gives 0.44. That supports a large change's direction, and not its size. The other quantities are unchecked. No measured shift was compared for Li.", "limits": "There is no silicon channel, gate metal or fixed charge, and the layer was put at the interface by hand. The potentials have no explicit long-range electrostatics. PET-MAD's energies favour large dipoles more than r²SCAN's do, so it probably exaggerates differences between layers. The slab's free faces can set its gap. The melt's height is fixed by an assumed volume for each oxide, which the added thickness mostly repeats.", "note": "This is one small glass. Its step scatters from glass to glass by 0.6 to 1.2 V, depending on the layer, so only the mean of many is a prediction. A state's shares are as the DFT code divides it among the atoms, and another division would give other shares.", "zero_of_the_shifts": "The blank only adds HfO₂ to HfO₂, which should shift nothing, yet its vacuum step lies 0.26 ± 0.05 V from that of the stack with no layer, for an unknown cause. So the zero of these shifts is unsure by about that much, and those from the blank were mostly more negative than the measured ones.", "threshold_shift_of_all_cells_V": {"mean": -0.899, "standard_error": 0.077, "cells": 127, "mean_from_the_stack_with_no_layer": -0.644}, "r2SCAN": {"vacuum_step_hafnia_less_silica_eV": -1.296, "slab_gap_eV": 4.225, "highest_filled_state_shares": {"O": 0.94, "Si": 0.0, "Hf": 0.04, "Li": 0.02, "Ta": 0.0}, "lowest_empty_state_shares": {"O": 0.35, "Si": 0.03, "Hf": 0.08, "Li": 0.01, "Ta": 0.53}, "threshold_shift_V": -0.042, "largest_force_left_eV_per_angstrom": 0.103, "dopants": {"Li": {"effective_coordination_number": 3.12, "oxygen_bond_angstrom": 1.944, "share_of_its_oxygens_on_Si": 0.44, "share_of_its_oxygens_on_Hf": 0.69}, "Ta": {"effective_coordination_number": 4.87, "oxygen_bond_angstrom": 1.943, "share_of_its_oxygens_on_Si": 0.45, "share_of_its_oxygens_on_Hf": 0.55}}, "Si_O_Si_bridges": 43, "oxygens_on_one_Si": 10, "O_O_bonds": 0}, "structure_from_the_learned_potentials": {"cell_angstrom": [10.5, 10.5, 28.0], "elements": "O Si O O O O Si O O O Si O O O Si O O Si O Si O Si O O O Si O Si Si O Si Si O O O O Si O O O O O Si O O O O O Si Si Si Si O O O O O O O O Si O O Si Si Si O O Si O Si O Hf O O O Hf Hf Hf O O O Hf Hf O O O Hf Hf O O Hf O O O O Hf O O Hf Hf Hf O O O O O O Hf O Hf O O O O O Hf O Hf Hf O Hf O Hf O O O O O O Hf O Hf O O O O O Hf Hf O O O O Li O O Li O O O O Ta Li O Ta Li O Li Li", "tags": "1010111101100101101110101000101111011100001000010010101001000001011011002222222111221221121211111221122211222111212121212121212122112212121112111111111111111111", "positions_angstrom": [[5.576, 1.506, 12.799], [9.276, 6.598, 8.819], [1.563, 10.236, 10.697], [2.996, 5.014, 5.102], [7.439, 2.441, 10.922], [8.458, 8.368, 12.367], [1.816, 6.801, 12.737], [10.224, 10.318, 12.697], [1.563, 6.036, 6.833], [9.008, 6.592, 10.45], [0.825, 0.642, 11.841], [9.256, 2.443, 7.387], [2.486, 1.594, 8.827], [7.815, 0.108, 13.698], [8.118, 1.306, 7.276], [8.475, 0.056, 10.93], [4.265, 4.44, 12.025], [5.619, 5.34, 8.373], [3.681, 0.936, 11.077], [2.822, 0.36, 9.848], [8.407, 3.391, 13.208], [3.418, 9.474, 7.356], [2.624, 6.423, 11.354], [8.483, 7.932, 8.301], [5.546, 9.002, 15.218], [4.455, 5.193, 5.805], [5.246, 6.572, 5.443], [1.819, 4.564, 6.17], [5.013, 0.4, 11.786], [4.248, 5.209, 7.463], [2.174, 0.877, 14.639], [0.408, 3.334, 10.293], [0.371, 7.374, 12.394], [9.525, 4.035, 10.822], [0.328, 7.123, 8.766], [5.406, 6.82, 12.317], [8.642, 9.978, 12.45], [1.906, 5.175, 13.25], [0.644, 3.569, 8.674], [4.739, 2.2, 7.519], [10.146, 8.079, 6.392], [4.772, 8.794, 6.781], [9.293, 7.026, 12.008], [6.522, 4.073, 7.854], [7.016, 1.912, 6.242], [3.622, 9.763, 8.959], [6.17, 6.789, 7.901], [6.002, 0.147, 10.55], [5.922, 2.996, 6.763], [5.887, 7.631, 6.528], [7.341, 0.989, 10.261], [8.675, 8.676, 6.875], [3.762, 0.716, 14.714], [8.685, 10.321, 6.924], [0.239, 1.852, 10.924], [0.257, 4.085, 6.067], [2.465, 3.141, 6.691], [8.892, 5.89, 13.068], [2.119, 8.528, 7.209], [7.323, 1.287, 8.69], [10.026, 3.853, 7.52], [3.101, 0.407, 6.623], [5.366, 3.873, 5.503], [5.505, 5.399, 11.495], [0.922, 7.451, 7.272], [8.125, 3.686, 11.662], [6.982, 4.834, 11.607], [9.201, 5.213, 7.92], [2.719, 4.842, 11.807], [5.233, 5.49, 9.908], [3.167, 1.871, 7.371], [7.318, 8.254, 6.038], [9.821, 2.384, 21.368], [8.466, 9.388, 22.829], [3.215, 5.884, 22.838], [8.465, 5.884, 22.83], [9.833, 5.883, 21.361], [7.164, 4.132, 22.467], [9.833, 9.385, 21.36], [2.773, 7.732, 13.706], [6.443, 1.861, 15.726], [9.628, 9.418, 19.29], [1.919, 7.634, 22.468], [7.17, 7.635, 22.46], [1.662, 5.867, 19.076], [8.407, 0.648, 20.878], [6.016, 2.386, 22.896], [0.359, 2.638, 16.919], [8.358, 7.838, 18.715], [3.157, 4.127, 20.887], [1.356, 10.135, 15.216], [1.911, 0.636, 22.476], [9.544, 4.172, 17.339], [4.346, 2.487, 19.204], [4.658, 0.554, 17.382], [9.797, 0.848, 17.021], [5.72, 0.503, 14.486], [0.763, 2.384, 22.898], [5.686, 4.132, 21.083], [5.611, 2.494, 17.479], [2.933, 4.219, 18.68], [4.581, 5.885, 21.366], [0.437, 4.132, 21.085], [6.025, 5.89, 22.888], [2.023, 9.488, 18.665], [9.69, 2.412, 19.247], [3.17, 7.636, 20.884], [5.685, 0.638, 21.084], [4.569, 2.386, 21.375], [9.251, 5.916, 19.169], [3.114, 0.607, 18.79], [4.5, 9.248, 19.236], [6.026, 9.383, 22.89], [1.627, 7.447, 17.072], [5.696, 7.636, 21.072], [7.302, 5.247, 15.59], [7.164, 0.637, 22.467], [7.318, 9.697, 18.146], [4.58, 9.386, 21.368], [5.498, 9.103, 17.477], [3.207, 2.387, 22.856], [2.871, 7.55, 18.685], [8.408, 4.125, 20.879], [8.304, 3.966, 18.828], [0.774, 5.888, 22.892], [4.925, 6.378, 14.953], [3.215, 9.387, 22.84], [1.908, 2.132, 18.306], [0.437, 0.639, 21.085], [3.156, 0.648, 20.889], [5.566, 5.816, 16.878], [9.568, 7.711, 17.254], [1.912, 4.132, 22.474], [8.458, 2.386, 22.847], [1.604, 4.376, 17.064], [0.448, 7.635, 21.075], [9.794, 3.103, 15.127], [8.421, 7.637, 20.874], [8.692, 0.646, 18.682], [0.259, 6.015, 17.421], [6.658, 7.268, 17.784], [0.773, 9.382, 22.891], [4.257, 5.788, 19.081], [10.269, 5.824, 15.397], [0.768, 3.03, 13.895], [4.268, 4.067, 16.945], [6.558, 4.382, 17.976], [8.234, 1.987, 14.45], [7.234, 2.078, 18.58], [1.772, 2.287, 15.392], [4.911, 9.546, 12.733], [1.699, 1.299, 13.064], [4.737, 7.797, 13.812], [0.452, 9.071, 17.752], [1.802, 3.866, 10.951], [8.875, 4.826, 14.702], [1.933, 8.404, 15.515], [4.241, 7.545, 17.167], [10.028, 10.311, 15.387], [2.812, 3.925, 15.682]]}, "structure_after_r2SCAN": {"cell_angstrom": [10.5, 10.5, 28.0], "elements": "O Si O O O O Si O O O Si O O O Si O O Si O Si O Si O O O Si O Si Si O Si Si O O O O Si O O O O O Si O O O O O Si Si Si Si O O O O O O O O Si O O Si Si Si O O Si O Si O Hf O O O Hf Hf Hf O O O Hf Hf O O O Hf Hf O O Hf O O O O Hf O O Hf Hf Hf O O O O O O Hf O Hf O O O O O Hf O Hf Hf O Hf O Hf O O O O O O Hf O Hf O O O O O Hf Hf O O O O Li O O Li O O O O Ta Li O Ta Li O Li Li", "tags": "1010111101100101101110101000101111011100001000010010101001000001011011002222222111221221121211111221122211222111212121212121212122112212121112111111111111111111", "positions_angstrom": [[5.609, 1.491, 12.708], [9.276, 6.598, 8.819], [1.568, 10.17, 10.636], [2.996, 5.014, 5.102], [7.686, 2.295, 10.972], [8.55, 8.262, 12.384], [1.917, 6.682, 12.619], [10.24, 10.271, 12.638], [1.563, 6.036, 6.833], [9.014, 6.54, 10.428], [0.836, 0.582, 11.77], [9.256, 2.443, 7.387], [2.486, 1.594, 8.827], [7.842, 0.048, 13.547], [8.118, 1.306, 7.276], [8.494, -0.149, 10.802], [4.38, 4.342, 11.988], [5.619, 5.34, 8.373], [3.681, 0.925, 11.051], [2.82, 0.35, 9.831], [8.334, 3.381, 13.251], [3.418, 9.474, 7.356], [2.697, 6.279, 11.223], [8.483, 7.932, 8.301], [5.779, 8.944, 15.013], [4.455, 5.193, 5.805], [5.246, 6.572, 5.443], [1.819, 4.564, 6.17], [5.033, 0.378, 11.71], [4.248, 5.209, 7.463], [2.296, 0.782, 14.489], [0.465, 3.276, 10.284], [0.468, 7.255, 12.288], [9.652, 4.012, 10.91], [0.328, 7.123, 8.766], [5.543, 6.764, 12.192], [8.679, 9.865, 12.347], [2.043, 5.066, 13.162], [0.644, 3.569, 8.674], [4.739, 2.2, 7.519], [10.146, 8.079, 6.392], [4.772, 8.794, 6.781], [9.371, 6.925, 11.98], [6.522, 4.073, 7.854], [7.016, 1.912, 6.242], [3.622, 9.763, 8.959], [6.17, 6.789, 7.901], [6.018, 0.158, 10.472], [5.922, 2.996, 6.763], [5.887, 7.631, 6.528], [7.409, 0.912, 10.239], [8.675, 8.676, 6.875], [3.864, 0.529, 14.525], [8.685, 10.321, 6.924], [0.24, 1.774, 10.843], [0.257, 4.085, 6.067], [2.465, 3.141, 6.691], [8.97, 5.768, 12.993], [2.119, 8.528, 7.209], [7.323, 1.287, 8.69], [10.026, 3.853, 7.52], [3.101, 0.407, 6.623], [5.366, 3.873, 5.503], [5.594, 5.317, 11.438], [0.922, 7.451, 7.272], [8.221, 3.63, 11.681], [7.057, 4.722, 11.426], [9.201, 5.213, 7.92], [2.837, 4.719, 11.719], [5.2, 5.461, 9.886], [3.167, 1.871, 7.371], [7.318, 8.254, 6.038], [10.128, 2.386, 21.024], [8.773, 9.39, 22.485], [3.522, 5.886, 22.495], [8.772, 5.885, 22.486], [10.14, 5.884, 21.018], [7.471, 4.133, 22.124], [10.14, 9.387, 21.016], [2.893, 7.646, 13.527], [6.691, 1.888, 15.477], [9.926, 9.42, 18.948], [2.226, 7.635, 22.125], [7.477, 7.636, 22.116], [1.941, 5.866, 18.762], [8.714, 0.65, 20.535], [6.323, 2.388, 22.553], [0.552, 2.62, 16.686], [8.644, 7.852, 18.373], [3.464, 4.128, 20.544], [1.45, 10.058, 15.065], [2.218, 0.638, 22.132], [9.612, 4.198, 16.864], [4.624, 2.452, 18.902], [4.951, 0.55, 17.036], [10.0, 0.822, 16.687], [5.851, 0.482, 14.367], [1.07, 2.386, 22.554], [5.993, 4.133, 20.74], [5.872, 2.512, 17.218], [3.16, 4.191, 18.371], [4.888, 5.886, 21.022], [0.744, 4.133, 20.742], [6.332, 5.891, 22.544], [2.283, 9.506, 18.34], [9.997, 2.46, 18.839], [3.476, 7.638, 20.54], [5.992, 0.64, 20.74], [4.876, 2.387, 21.031], [9.561, 5.906, 18.812], [3.396, 0.604, 18.454], [4.766, 9.295, 18.93], [6.333, 9.384, 22.546], [1.861, 7.451, 16.764], [6.003, 7.637, 20.728], [7.468, 5.273, 15.476], [7.471, 0.639, 22.123], [7.606, 9.698, 17.816], [4.887, 9.388, 21.024], [5.772, 9.08, 17.2], [3.514, 2.389, 22.513], [3.1, 7.566, 18.382], [8.715, 4.127, 20.536], [8.538, 3.978, 18.496], [1.081, 5.889, 22.549], [5.036, 6.316, 14.782], [3.522, 9.389, 22.496], [2.184, 2.149, 18.051], [0.744, 0.64, 20.741], [3.463, 0.65, 20.545], [5.751, 5.813, 16.701], [9.798, 7.73, 16.878], [2.219, 4.133, 22.131], [8.764, 2.388, 22.504], [1.77, 4.346, 16.791], [0.755, 7.636, 20.732], [10.086, 3.0, 14.842], [8.728, 7.638, 20.531], [8.951, 0.632, 18.356], [0.505, 6.036, 17.087], [6.888, 7.28, 17.562], [1.08, 9.383, 22.547], [4.537, 5.779, 18.736], [10.533, 5.815, 15.091], [1.073, 3.029, 13.718], [4.473, 4.029, 16.672], [6.744, 4.375, 17.803], [8.393, 1.906, 14.351], [7.517, 2.087, 18.284], [2.021, 2.21, 15.242], [4.974, 9.486, 12.582], [1.752, 1.233, 12.952], [4.87, 7.75, 13.665], [0.734, 9.146, 17.31], [1.909, 3.706, 10.912], [9.061, 4.73, 14.666], [1.996, 8.323, 15.164], [4.47, 7.572, 16.907], [10.13, 10.254, 15.057], [3.026, 3.887, 15.418]]}, "run_times": ["melt and quench of 2 cells with the learned potential PET-MAD, 64 runs (160 atoms): 2,686 to 5,239 s each on 4 vCPUs (AMD EPYC, Intel Xeon).", "r²SCAN relaxation, 127 runs (160 atoms): 99 to 911 s each on 16 vCPUs (AMD EPYC, Intel Xeon).", "HSE06 single point, 3 runs (160 atoms): 622 to 738 s each on 16 vCPUs (Intel Xeon)."]}